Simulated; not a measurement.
{"formula": "Nb4GaC2As", "space_group": "P-6m2", "property": "relaxed structure and formation energy", "method": {"name": "r²SCAN", "program": "dft", "known_error": "On alloys and other crystals with few anions or none in our tests, it missed measured formation enthalpies by 0.05 eV per atom and volumes by 1.5% on average. Its competing phases and elements may have used any of our builds. Put on one zero, their energies agreed within 0.13 meV per atom in nine of ten, but about one magnetic run in fifty ended in another state."}, "notes": ["A learned potential took the relaxation's first steps, and DFT finished it. No distortion of lower symmetry was looked for, except any that an order of spins or orbitals brings, so the crystal may be unstable against one.", "The hull is built from a list of measured and predicted phases of these elements, in the same method. Most of those were relaxed by a learned potential and then loosely by DFT, which in a few left the potential's cell as it was.", "In our tests the cohesive energies of 22 transition metals missed by 0.4 eV per atom on average, and a compound carries its elements' errors in proportion.", "The states at the Fermi level are averaged over about 0.1 eV.", "A label such as Nb1 counts that element's sites, in the structure's order.", "Our list of phases has no other structure of this formula, so none was compared."], "structure": {"cell": {"a": 3.256, "c": 12.576}, "sites": [["Nb", "2g", 0, 0, 0.3514], ["Nb", "2h", "1/3", "2/3", 0.1665], ["Ga", "1a", 0, 0, 0], ["C", "2i", "2/3", "1/3", 0.2566], ["As", "1d", "1/3", "2/3", 0.5]], "relaxed_in": "r²SCAN", "before_relaxation": {"source": "a calculated one from the Open Quantum Materials Database", "space_group": "P-6m2", "cell": {"a": 3.255, "c": 12.779}, "sites": [["Nb", "2g", 0, 0, 0.351], ["Nb", "2h", "1/3", "2/3", 0.1667], ["Ga", "1a", 0, 0, 0], ["C", "2i", "2/3", "1/3", 0.2568], ["As", "1d", "1/3", "2/3", 0.5]]}}, "values": {"formation_energy_eV_per_atom": -0.667, "energy_above_hull_meV_per_atom": 18, "cohesive_energy_eV_per_atom": 6.5, "band_gap_eV": 0.0, "states_at_fermi_level_per_eV_per_atom": 0.33, "unenhanced_sommerfeld_coefficient_mJ_per_K2_per_mol_of_atoms": 0.78, "density_g_per_cm3": 7.77, "volume_Å3_per_atom": 14.44, "magnetic_order": "none", "dimensions_of_bonding": 3, "is_polar": false, "nearest_neighbours_Å": {"Nb–C": 2.2, "Nb–As": 2.65, "Nb–Ga": 2.81}, "neighbours": {"Nb1": "3 C at 2.23 Å, 3 As at 2.65 Å and 9 Nb (3 at 2.99 and 6 at 3.26 Å) [NbC₃As₃ octahedron, angles 76 to 94°]", "Nb2": "3 C at 2.20 Å, 3 Ga at 2.81 Å and 9 Nb (3 at 2.99 and 6 at 3.26 Å)", "Ga": "6 Nb at 2.81 Å and 6 Ga at 3.26 Å", "C": "6 Nb (3 at 2.20 and 3 at 2.23 Å)", "As": "6 Nb at 2.65 Å"}, "lowest_mixture_of_other_formulas": [{"formula": "Nb3CAs2", "space_group": "P6_3/mmc", "share_of_atoms": 0.375, "formation_energy_eV_per_atom": -0.782, "structure_is_from": "our own calculations"}, {"formula": "Nb3GaC2", "space_group": "P6_3/mmc", "share_of_atoms": 0.375, "formation_energy_eV_per_atom": -0.642, "structure_is_by_analogy": true}, {"formula": "Nb2GaC", "space_group": "P6_3/mmc", "share_of_atoms": 0.25, "formation_energy_eV_per_atom": -0.604, "structure_is_from": "the Materials Project"}], "energy_above_that_mixture_meV_per_atom": 18}, "notes_on_the_results": {"notes": ["Through its 3 C and 3 As, Nb1 shares a face with 1 Nb, edges with 9 Nb, and corners with 9 Nb (Nb–C/As–Nb 138 to 179°). Through its 3 C, Nb2 shares edges with 3 Nb, and corners with 9 Nb (Nb–C–Nb 96 to 179°). That count leaves out Ga.", "The formation energy is relative to bcc Nb, α-Ga, graphite and black As (not its usual form).", "No lower state came from starting with parallel spins."]}, "run_times": {"relaxation_and_ground_state": ["The learned potential PET-MAD, first guess at the structure, which DFT may not use (8 atoms): 12 s on 4 vCPUs (AMD EPYC).", "r²SCAN single point, 5 runs (8 atoms): from 8 s (363 k-points, light settings) to 13 s (900 k-points) on 4 vCPUs (AMD EPYC), summing to 56 s.", "r²SCAN relaxation (8 atoms, 432 k-points, 5 steps): 16 s on 4 vCPUs (AMD EPYC).", "r²SCAN single point with band energies (8 atoms, 576 k-points, bands at 184 k-points): 25 s on 4 vCPUs (AMD EPYC).", "Together these used 7.3 vCPU-minutes."]}}